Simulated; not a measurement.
{"material": "CrGe on GaAs(001)", "family": "semiconductors under one contact", "design": {"semiconductor": "GaAs", "face": "(001)", "contact": "CrGe"}, "method": "Our DFT code. The contact is strained by up to 7% to fit the semiconductor's face, in up to eight orientations. For each, the learned potential PET-MAD searches where the two crystals end and how their outer atoms lie. Cells are ranked by its interface energy plus its energy for straining 1 nm of the contact. The lowest four, of those within 0.4 J/m² of the lowest, are relaxed in r²SCAN with PAW at 480 eV. Each alternates semiconductor and contact, with no vacuum and two interfaces, which are searched separately. Unless the face is polar, its barrier is the mean of the two. The electrostatic potential in the semiconductor's middle places the bulk's HSE06 band edges against r²SCAN's Fermi level, and the result is the mean over the cells. A cell's k-mesh is shifted to leave out the zone's centre and its other high-symmetry points, so that r²SCAN's narrow gap holds the Fermi level back less. VASP supplied the edges' small steps from the k-mesh to the true extrema, and the valence edge's rise by spin–orbit coupling.", "check_against_measurements": {"summary": "The calculated electron barriers were compared with 84 published values, for cleanly laid metals and a few silicides on 16 semiconductors, and their difference between two semiconductors under one contact was 0.42 eV off (root mean square), or 0.38 eV without two partly finished cases. Diamond, SiC, GaN and ZnO were then set aside, as their barriers had been 0.6 to 1.2 eV off in separate checks of changing the contact, and on the other eleven it was 0.30 eV off, against 0.58 eV for predicting none, with barriers that were 0.16 eV too low on average, and nearly 0.4 eV on ZnS, ZnTe and CdTe. The difference between two contacts on one III–V crystal was worse than predicting none, and so was that between two nitrides or other such compounds on Si or Ge. On Ge, counting a later comparison, six of the seven contacts that were calculated under 0.35 eV measure 0.49 to 0.60. The ordered alloys, InAs, GaSb, AlSb, AlP, BP, BAs, BeTe, CdSe, the polar faces of CdS, compound contacts on any of these but Si and Ge, hole barriers, interface energies and the effect of changing the face are unchecked.", "properties": {"electron barrier": {"bar": "missed, with an error in a change of 0.42 eV, against a bar of 0.40 and 1.50 for predicting no change, once two partly finished cases are counted", "least_change_taken_as_resolved": "0.45 eV"}}, "failed": {"a barrier's change between two contacts on one III–V crystal": "an error in a change of 0.22 eV, against a bar of 0.40 and 0.17 for predicting no change", "a barrier's change between two nitrides or other such compounds on Si or Ge": "an error in a change of 0.36 eV, against a bar of 0.40 and 0.26 for predicting no change"}}, "no_result": "2 of its 2 cells gave no result, as their electrons didn't reach self-consistency, their distances or energies were impossible, or their runs were lost.", "run_times": ["structure search with the learned potential PET-MAD, 4 runs (157 to 205 atoms): 1,144 to 1,307 s each on 16 vCPUs (AMD EPYC)."]}